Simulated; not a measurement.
{"formula": "CaNi2F6", "space_group": "P-31m", "property": "Bader charges", "method": {"name": "r²SCAN+U (U = 2.4 eV on Ni), with Bader's analysis of the density", "program": "our DFT code", "known_error": "In our tests on over 100 crystals, our DFT code's and VASP's mean charges of an element differed by 0.01 e in the median, and by about 0.3 e at most, in perchlorates, where our DFT code's match a calculation with all the electrons."}, "notes": ["A Bader charge is not an oxidation state: in a salt it's usually smaller, and in an alloy it also counts how the atoms share the space.", "Our own script averages the atoms' charges, and gives any maximum of the density on a bond between two like atoms of a non-metal or metalloid to those atoms.", "The remaining notes are on the crystal's structure and ground state.", "In our tests on five chlorides and bromides, the gap in r²SCAN with a U was up to 1.5 eV too narrow. We have tested no fluoride, whose gap may be several eV too narrow.", "r²SCAN+U can choose the wrong magnetic order, or give one to a crystal that really has none."], "caution": "The crystal's structure or ground state is in some doubt; see the notes after the results.", "structure": {"cell": {"a": 5.188, "c": 4.902}, "sites": [["Ca", "1a", 0, 0, 0], ["Ni", "2d", "1/3", "2/3", 0.5], ["F", "6k", 0.3525, 0, 0.2765]], "relaxed_in": "r²SCAN+U (U = 2.4 eV on Ni)", "starting_structure": "a calculated one from the Alexandria database"}, "values": {"mean_charges_e": {"Ca": 1.72, "Ni": 1.49, "F": -0.78}, "mean_basin_volumes_Å3": {"Ca": 12.0, "Ni": 8.7, "F": 14.1}}, "ground_state": {"method": "r²SCAN+U", "program": "our DFT code", "energy_above_hull_meV_per_atom": 15, "magnetic_order": "ferromagnetic", "kind_of_order_is_decided_in_this_method": false}, "notes_on_the_results": {"notes": ["The remaining notes are on the crystal's structure and ground state.", "The magnetic order is undecided, since the lowest states are too close to rank with confidence.", "The gap depends on the order: in r²SCAN+U and on the same k-points, another state, with opposed spins and no net moment, has a gap that is 0.09 eV wider."]}, "run_times": {"this_property": ["Our DFT code, r²SCAN+U single point with Bader charges (9 atoms, 392 k-points, spin-polarised): 34 s on 4 vCPUs (AMD EPYC)."]}}